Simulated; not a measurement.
{"formula": "Fe2NiInN", "space_group": "P4/mmm", "property": "magnetic moments under pressure", "method": {"name": "r²SCAN, from cells of slightly less and more volume with the shape and atoms relaxed, at 0 K", "program": "dft", "known_error": "In our tests of r²SCAN on three strongly magnetic metals, the net moment's fall with pressure was within 12% of the measured one in two of them, but three times too small in YFe₂, and in 29 crystals whose d ln m/d ln V was 1 or more, another meta-GGA found no magnetic order in half, and typically differed by a factor of two in the rest."}, "notes": ["The remaining notes are on the crystal's structure and ground state.", "r²SCAN can give a metal moments that are too large, or that the real one lacks, and can choose the wrong order."], "structure": {"cell": {"a": 3.888, "c": 3.904}, "sites": [["Fe", "2e", 0, 0.5, 0.5], ["Ni", "1a", 0, 0, 0], ["In", "1c", 0.5, 0.5, 0], ["N", "1b", 0, 0, 0.5]], "relaxed_in": "r²SCAN", "starting_structure": "a calculated one from the Alexandria database"}, "values": {"log_moment_slope_with_log_volume": 1.09, "hydrostatic_bulk_modulus_GPa": 166}, "ground_state": {"method": "r²SCAN", "program": "dft", "energy_above_hull_meV_per_atom": 88, "magnetic_order": "antiferromagnetic"}, "notes_on_the_results": {"notes": ["With 2% less and more volume (steps of 0.02 in ln V), and the shape and atoms relaxed, in the same magnetic order, the pressure changes by +3.48 and −3.15 GPa, which is a bulk modulus of 166 GPa. Each 1% of volume changes a by 0.34% and c by 0.32%.", "The integral of the spin density's size, which is 1.13 μB per atom, changes by −2.20% when squeezed and by +2.15% when stretched, so d ln m/d ln V is 1.09."]}, "run_times": {"this_property": ["r²SCAN relaxation in a fixed cell, 5 runs (5 atoms, 1,458 k-points, spin-polarised, 1 step): 7 to 14 s each on 16 vCPUs, summing to 53 s."]}}